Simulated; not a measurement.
{"formula": "MoTeSe", "space_group": "R3m", "property": "electronic permittivity and Born charges", "method": {"name": "HSE06 perturbation theory, with the ions held, on the structure from r²SCAN+rVV10", "program": "dft", "known_error": "In our tests of HSE06 on 19 crystals without moments, the electronic permittivity was typically 2% from the measured one, and at worst 35% too low."}, "notes": ["The indices and the reflectance, at normal incidence, hold well below the gap and above the vibrations, and the polarisability is by Clausius and Mossotti's relation. A single permittivity is a mean over directions, and the single index and the reflectance follow from the mean electronic permittivity. The principal indices are listed lowest first, and the birefringence is their spread.", "Tensors have x along a and y in the plane of a and b, and a Born tensor is that of the atom at its site's listed position, with a row for each direction of the field.", "The structure's stability wasn't tested in HSE06.", "The values leave out spin–orbit coupling.", "The remaining notes are on the crystal's structure and ground state.", "Without spin–orbit coupling, a narrow gap in r²SCAN+rVV10 of a compound of Sb, Te, Hg or Tl can be too wide as well as too narrow."], "caution": "Some of these results are doubtful; see the notes after them.", "structure": {"cell": {"a": 3.426, "c": 20.349}, "sites": [["Mo", "3a", 0, 0, 0], ["Te", "3a", 0, 0, 0.4245], ["Se", "3a", 0, 0, 0.2547]], "relaxed_in": "r²SCAN+rVV10", "starting_structure": "a calculated one from the Open Quantum Materials Database"}, "values": {"electronic_permittivity": 14.1, "refractive_index": 3.76, "principal_refractive_indices": [2.73, 4.178, 4.178], "birefringence": 1.448, "reflectance_below_the_gap": 0.336, "electronic_polarisability_Å3_per_formula_unit": 13.4, "electronic_permittivity_tensor": [[17.5, 0, 0], [0, 17.5, 0], [0, 0, 7.45]], "born_charges_e": [{"site": "Mo", "mean": -2.07, "tensor": [[-2.57, 0, 0], [0, -2.57, 0], [0, 0, -1.06]]}, {"site": "Te", "mean": 1.4, "tensor": [[1.71, 0, 0], [0, 1.71, 0], [0, 0, 0.76]]}, {"site": "Se", "mean": 0.67, "tensor": [[0.86, 0, 0], [0, 0.86, 0], [0, 0, 0.29]]}]}, "ground_state": {"method": "r²SCAN+rVV10", "program": "dft", "energy_above_hull_meV_per_atom": 25, "magnetic_order": "none"}, "notes_on_the_results": {"notes": ["Where the gap without exact exchange is narrow or closed, as it is here, HSE06's electronic permittivity can be far off."]}, "run_times": {"this_property": ["HSE06 single point (3 atoms, 196 k-points): 9 s on 16 vCPUs (Intel Xeon).", "HSE06 DFPT permittivity and Born charges with their ground state (3 atoms, 196 k-points, further k-points of its own for the field's response): 1.7 min on 16 vCPUs (Intel Xeon).", "Together these used 30 vCPU-minutes."]}}